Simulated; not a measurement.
{"material": "amorphous Ti₃₉Si₃₇Hf₂₄ oxide", "nominal_atomic_percent": {"Hf": 8.0, "O": 66.67, "Si": 12.33, "Ti": 13.0}, "how_its_cells_were_made": "The learned potential PET-MAD-S 1.6 cooled 6 melts of about 100 atoms (starting temperature 3900 to 4400 K) at 85 to 96 K/ps, with its pressure corrected to DFT's, to 45% of their starting temperature, and then to 300 K in a few ps. VASP, in r²SCAN+rVV10 without spin, then relaxed each glass's atoms and volume at 0 K. Springs kept the hot anions from pairing. So fast a quench leaves more disorder than a real glass has, and the composition may really crystallise or unmix.", "cell": "Number 6 of 6. One cell's values scatter about the glass's.", "atoms_in_the_cell": {"Hf": 8, "O": 68, "Si": 13, "Ti": 13}, "structure": {"method": "A learned potential's quench, last relaxed in r²SCAN+rVV10 by our DFT code.", "cubic_cell_side_angstrom": 10.899, "positions_angstrom": {"Hf": [[8.34, 3.86, 6.58], [5.81, 10.39, 3.49], [3.66, 9.15, 7.79], [6.7, 2.8, 1.61], [6.48, 4.02, 9.41], [6.82, 9.22, 7.11], [9.67, 3.24, 0.1], [1.2, 0.79, 10.04]], "O": [[2.43, 9.49, 1.14], [1.69, 8.87, 7.39], [9.77, 8.24, 3.7], [3.95, 7.26, 8.74], [7.47, 4.12, 2.7], [10.88, 0.1, 8.12], [5.88, 5.92, 9.62], [4.63, 5.97, 3.01], [10.82, 3.46, 1.71], [10.15, 1.0, 3.4], [5.39, 1.74, 7.13], [9.33, 5.87, 2.59], [10.04, 10.09, 5.65], [4.79, 1.52, 4.55], [4.37, 5.24, 6.92], [5.01, 2.6, 9.29], [3.21, 1.26, 0.15], [6.46, 6.93, 1.37], [1.06, 0.92, 1.23], [0.07, 7.25, 5.98], [7.2, 2.51, 5.53], [5.17, 8.03, 6.71], [9.55, 10.15, 1.31], [9.73, 2.1, 6.69], [1.87, 8.63, 4.67], [10.68, 4.11, 9.57], [7.09, 6.42, 3.89], [7.86, 10.88, 8.05], [0.96, 6.12, 8.18], [10.75, 7.6, 1.33], [10.0, 8.02, 8.13], [8.34, 8.03, 10.62], [3.44, 3.81, 4.8], [2.7, 10.03, 9.5], [2.88, 4.92, 9.52], [10.14, 1.53, 9.95], [6.29, 10.75, 5.54], [5.56, 8.47, 3.43], [3.43, 10.38, 3.54], [7.81, 2.51, 8.54], [1.92, 2.52, 9.34], [0.83, 6.52, 3.54], [8.79, 4.69, 4.9], [1.95, 7.45, 10.28], [1.43, 0.31, 5.18], [6.35, 0.8, 10.57], [4.78, 10.9, 1.62], [6.84, 4.87, 7.54], [6.84, 1.25, 2.9], [3.97, 6.37, 0.46], [3.6, 10.15, 6.12], [2.82, 3.89, 1.03], [7.05, 10.03, 1.66], [4.88, 3.24, 2.65], [7.82, 3.95, 10.87], [9.52, 5.34, 7.35], [1.98, 3.95, 6.94], [0.44, 9.59, 10.31], [8.56, 1.85, 1.23], [2.64, 1.92, 3.0], [5.32, 10.3, 8.29], [0.57, 2.72, 4.49], [5.56, 9.05, 10.65], [6.88, 7.78, 8.47], [8.07, 10.17, 3.88], [2.47, 6.17, 5.52], [5.3, 3.9, 0.36], [8.09, 8.42, 5.84]], "Si": [[3.08, 4.77, 6.06], [5.91, 6.98, 2.92], [3.9, 2.66, 3.79], [2.57, 10.08, 4.89], [3.2, 6.46, 9.96], [5.94, 10.4, 0.55], [10.5, 6.59, 7.44], [1.35, 7.14, 4.94], [10.39, 7.05, 2.8], [8.99, 9.17, 4.75], [6.0, 1.47, 5.68], [1.95, 9.02, 10.57], [8.17, 5.27, 3.55]], "Ti": [[1.31, 4.39, 8.6], [3.47, 2.95, 10.45], [8.52, 0.36, 2.35], [4.23, 4.91, 1.56], [10.77, 1.25, 5.18], [9.25, 1.19, 8.25], [6.6, 7.52, 10.52], [2.9, 0.22, 1.83], [0.65, 2.2, 2.67], [6.1, 1.03, 8.65], [5.55, 6.44, 7.74], [9.86, 8.77, 0.3], [0.02, 9.34, 7.24]]}}, "density": {"method": "The volume that VASP's r²SCAN+rVV10 gave after the learned potential's quench.", "known_error": "It was 4% from the measured density (root mean square) in 45 oxide glasses and dense films.", "g_per_cm3": 4.49}, "thermal_conductivity": {"method": "Calculated by the harmonic theory of Allen and Feldman, in r²SCAN+rVV10 without spin, by our plane-wave PAW DFT code. That relaxed the cell's atoms again at its volume, to 0.003 eV/Å, and found its force constants by perturbation theory, at 500 eV and Γ. They were interpolated to 4×4×4 wavevectors, with the long-ranged forces of the Born charges. A mode's diffusivity sums its couplings to the others by the heat flux, and we gave that sum's delta function a Gaussian's standard deviation of 1.3 meV, which is four spacings of the lower half of the modes. The modes have Bose–Einstein statistics, and the structure is frozen at every temperature. Anharmonicity, the long free paths of sound waves, any electrons' heat and a film's interfaces are left out.", "known_error": "It usually reads low, and it failed its check on films. For about 55 bulk oxide glasses at room temperature, it gave a median 0.8 of the measured value, and 0.65 to 1.1 for eight in ten. About a quarter of those were measured as diffusivities, which we multiplied by our own heat capacities. For 19 oxide and nitride films the median was 0.8 too, but that range was 0.5 to 1.6, and it predicted the changes between one laboratory's films no better than assuming none. In–Zn and In–Ga–Zn oxides read 0.45 to 0.75, and no oxide of Hf or Zr could be checked. Other temperatures are nearly unchecked, and the cold values can be much lower still, as Si₃N₄'s was at 100 K.", "at_300_k_w_per_m_k": 0.808, "along_x_y_and_z_at_300_k_w_per_m_k": [0.79, 0.819, 0.814], "by_temperature_w_per_m_k": {"100 K": 0.383, "150 K": 0.542, "200 K": 0.659, "250 K": 0.744, "300 K": 0.808, "400 K": 0.892, "500 K": 0.942, "600 K": 0.974}}, "dielectric_response": {"method": "Perturbation theory in r²SCAN+rVV10 by our DFT code, on a shifted 2×2×2 mesh, with the ions' part from the harmonic modes at Γ. One soft mode can dominate that part in a cell.", "known_error": "These weren't themselves checked against measurements. In 356 oxide cells both constants were a median 2% above those of a method in VASP, whose static constant erred by about 25% against measured oxides. That one was 1.6 to 1.8 times too high for five of nine films with much La or Zr, and only 0.4 to 0.6 of the four highest measured constants, those of Nb₂O₅, SrTa₂O₆, LaLuO₃ and a bismuth borate.", "electronic_dielectric_constant": 3.7, "static_dielectric_constant": 12.9, "mean_born_charges_e": {"Hf": 4.96, "O": -2.16, "Si": 3.73, "Ti": 4.54}}, "run_times": ["r²SCAN+rVV10 relaxation, perturbation theory with a field and Allen–Feldman sums in our DFT code (102 atoms): 753 s on 16 vCPUs (AMD EPYC)."]}